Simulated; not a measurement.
{"formula": "Ag2B2SeS3", "space_group": "C2", "property": "point defect", "of": {"defect": "Ag vacancy"}, "method": {"name": "HSE06 supercell at one k-point, with the atoms held where r²SCAN left them after a search in PBEsol, and corrected for its size", "program": "VASP 6.6.1, with our DFT code for the band gap and the permittivities, and pydefect 0.10.1 for the correction"}, "notes": ["Charges from +1 to −1 were calculated, in a supercell of 48 atoms whose images lie 9.8 Å apart. There, at one mean-value k-point, away from Γ, VASP relaxed six defect structures with PBEsol, and then, with r²SCAN, the best at each charge that the defect held. A relaxation stops, often at its first step in the second functional, once it is predicted to gain under 4 meV more in the first or 8 meV in the second, and that gain is counted. One that runs out of steps may have up to 50 meV left. The size correction (after Kumagai and Oba) uses a static permittivity of 9.3 to 10.5 by axis.", "The remaining notes are on the crystal's structure and ground state.", "r²SCAN puts Cu's and Ag's filled d levels too high, so such a compound's gap is typically 0.6 to 1.1 eV too narrow, and can close."], "caution": "Some of these results are doubtful; see the notes after them.", "values": {"host_band_gap_eV": 2.75, "stable_charges": [0, -1], "transition_levels": [{"charges": "0/-1", "above_valence_band_eV": null, "below_conduction_band_eV": null}]}, "structure": {"cell": {"a": 10.075, "b": 5.472, "c": 5.699, "beta": 121.21}, "sites": [["Ag", "4c", 0.1391, 0, 0.8991], ["B", "4c", 0.1289, 0.463, 0.3893], ["Se", "2a", 0, 0.6348, 0], ["S", "2b", 0, 0.296, 0.5], ["S", "4c", 0.2593, 0.2235, 0.3529]], "relaxed_in": "r²SCAN", "starting_structure": "a guess, made by putting other elements into a known structure and scaling its cell"}, "ground_state": {"method": "r²SCAN", "program": "our DFT code", "energy_above_hull_meV_per_atom": 83, "magnetic_order": "none"}, "notes_on_the_results": {"notes": ["VASP then ran HSE06 on two of the defect's structures and on the perfect cell, with the atoms held. Those are the states that were stable in r²SCAN or might become so, and the hybrid hasn't tested any other charge. The valence-band top is the perfect cell's highest level, moved by r²SCAN's step from its k-point to the true top, and the gap of 2.7 eV is HSE06's by our DFT code.", "A carrier is widely spread in the hybrid. In so small a cell its exchange with itself and the size correction then make its level too deep, so that isn't settled. In our tests such acceptors came out 0.15 to 0.35 eV deeper than measured.", "As the Fermi level rises through the gap, the defect's charge goes from 0 to −1. (0/−1) isn't settled, and came out 0.28 eV above the valence-band top and 2.47 eV below the conduction-band bottom. No positive state was found to be stable in the gap.", "Counting from the valence-band top, the study from r²SCAN's energies, in the same gap, has (0/−1) shallow, about 0.18 eV from the valence-band top by a hydrogen-like model.", "At a charge of −1, its 3 nearest S (at first 2.53 to 2.63 Å away) move about 0.1 Å inwards, and its nearest Se (at first 2.67 Å away) moves about 0.15 Å inwards. At a charge of 0, with one unpaired electron, its 3 nearest S (at first 2.53 to 2.63 Å away) move about 0.1 Å inwards, and its nearest Se (at first 2.67 Å away) moves about 0.15 Å inwards.", "At a charge of 0 a carrier has a wide orbital, which in so small a cell gains up to 0.16 eV too much by exchange with itself, so it may be bound that much less.", "HSE06 often makes so wide a gap too narrow, by a few tenths of an eV or, in the widest, by over 2 eV, so levels may lie further from one edge or both than is given, and one just inside the true gap may be missed."], "on_the_method": {"known_error": "This sort of defect wasn't checked systematically, but donors' levels deeper than 0.1 eV were 0.3 eV from measured ones on average, and anion vacancies' 0.5 eV."}}, "run_times": {"this_property": ["Our DFT code, r²SCAN single point (8 atoms, 72 k-points): 8 s on 4 vCPUs (Intel Xeon).", "Our DFT code, HSE06 single point with band energies (8 atoms, 75 k-points, bands at 6 k-points): 50 s on 16 vCPUs (Intel Xeon).", "Our DFT code, r²SCAN single point with band energies (8 atoms, 135 k-points, bands at 4 k-points): 12 s on 4 vCPUs (Intel Xeon).", "Our DFT code, r²SCAN DFPT Γ-point phonons, permittivity and Born charges with their ground state (8 atoms, 120 k-points, further k-points of its own for the field's response): 37 s on 16 vCPUs (AMD EPYC).", "pydefect, finite-size charge corrections, 6 runs: 2 to 3 s each on 4 vCPUs, summing to 13 s.", "Its runs, timed or not, include those on the perfect crystal, and the semilocal search for the defect's structures."]}}